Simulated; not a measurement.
{"formula": "La4Co2Sn5", "space_group": "C2/m", "property": "surface energy and work function", "of": {"face": "(2 0 -1)", "terminations": ["Sn, with La at 0.38 Å beneath it as cut", "La, with CoSn at 1.87 Å beneath it as cut"]}, "method": {"name": "r²SCAN on a slab", "program": "dft", "known_error": "In our r²SCAN tests on four faces of Fe and Ni, work functions were 0.25 to 1.0 eV too low, and Fe's mean surface energy matched measurement; other magnets' are untested."}, "notes": ["The slab was started in the crystal's magnetic order, and no other was tried at the face.", "The surface stress is rough: in our test on one face of a metal, it went from 0.8 to 1.9 N/m with the mesh and the thickness.", "The moments are sizes, for each element's outermost atoms, however deep those lie. Each is within a sphere whose radius is about 0.4 of its atom's shortest bond, so a change in that bond at the face changes the value by that alone.", "The cut breaks 17.3 La–Sn (3.40 to 3.75 Å), 9.9 La–La (4.07 Å), 4.9 Sn–Sn (3.34 Å) and 2.5 Co–Sn (2.61 Å) bonds per nm², for the two new faces together.", "The slab's two sides differ, so its energy and stress are their means, and any pair of numbers is in the order of the terminations.", "The slab is bare and stoichiometric. A learned potential (PET-OMat) chose its cut and starting positions, from which r²SCAN relaxed it, with its middle held. A reconstruction may have been missed, and no other thickness was tried.", "The values leave out spin–orbit coupling.", "The remaining notes are on the crystal's structure and ground state.", "r²SCAN puts the magnetic metals Cr, Fe and Co too low in energy beside many of their compounds, so one that has been made can seem unstable, most of all where that element is among its competing phases.", "r²SCAN can give a metal moments that are too large, or that the real one lacks, and can choose the wrong order."], "structure": {"cell": {"a": 14.589, "b": 4.675, "c": 11.191, "beta": 129.34}, "sites": [["La", "4i", 0.0647, 0, 0.725], ["La", "4i", 0.3338, 0, 0.7193], ["Co", "4i", 0.2272, 0, 0.1432], ["Sn", "2a", 0, 0, 0], ["Sn", "4i", 0.3484, 0, 0.0237], ["Sn", "4i", 0.3752, 0, 0.4464]], "relaxed_in": "r²SCAN", "starting_structure": "a calculated one from the Materials Project", "slab": {"atoms": 44, "thickness_A": 14.6, "surface_cell": {"a": 4.67, "b": 17.31, "gamma": 90.0}}}, "values": {"mean_surface_energy_J_per_m2": 0.85, "work_function_eV": [3.06, 1.96], "mean_tensile_surface_stress_averaged_over_directions_N_per_m": 0.6, "outer_atoms_move_out_from_slab_middle_A": [{"Sn": -0.21}, {"La": -0.28}], "moment_within_spheres_of_topmost_atoms_μB": [{"Co": 1.68}, {"Co": 1.61}], "their_moment_within_spheres_in_the_crystal_μB": [{"Co": 1.67}, {"Co": 1.67}]}, "ground_state": {"method": "r²SCAN", "program": "dft", "energy_above_hull_meV_per_atom": 52, "magnetic_order": "antiferromagnetic"}, "notes_on_the_results": {"notes": ["Another cut of this face gives 0.82 J/m²."]}, "run_times": {"this_property": ["The learned potential PET-OMat, first guess at the structure, which DFT may not use (22 atoms): 9 s on 4 vCPUs (AMD EPYC).", "The learned potential PET-OMat, screening and relaxations of candidate slabs, 3 runs (at most 96 atoms): from 46 s (1 face) to 7.8 min (14 faces) on 16 vCPUs (AMD EPYC), summing to 10 min.", "r²SCAN relaxation in a fixed cell, 3 runs (spin-polarised, cell with vacuum): from 4.9 min (44 atoms, 24 k-points, 5 steps) to 7.2 min (22 atoms, 64 k-points, 6 steps) on 16 vCPUs, summing to 17 min.", "r²SCAN relaxation in a fixed cell (88 atoms, 12 k-points, spin-polarised, cell with vacuum, 6 steps): 14 min on 32 vCPUs (AMD EPYC).", "r²SCAN single point, 5 runs (spin-polarised): from 1.9 min (22 atoms, 432 k-points) to 7.7 min (44 atoms, 216 k-points) on 16 vCPUs, summing to 24 min.", "r²SCAN single point, 2 runs (spin-polarised): 12 s (22 atoms, 432 k-points) and 18 s (44 atoms, 48 k-points, cell with vacuum) on one H100 GPU.", "r²SCAN single point (88 atoms, 24 k-points, spin-polarised, cell with vacuum): 7.6 min on 32 vCPUs (AMD EPYC).", "Together these used 25 vCPU-hours and 29 s of an H100.", "These runs were for 4 cuts of its faces together."]}}